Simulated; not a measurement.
{"formula": "Y2CuIn", "space_group": "Fm-3m", "property": "optical response and colour of a metal", "method": {"name": "r²SCAN", "program": "dft", "known_error": "In our tests on 21 metals, its reflectance near 633 nm missed the measured one by 4 percentage points in the median, but by 19 to 28 in copper, TiN and AuAl₂, and in an earlier test by 38 in VN."}, "notes": ["The spectrum is that of independent particles, without local fields or spin–orbit coupling. The free electrons' damping isn't calculated, but taken as 0.1 eV. The transitions between bands are smeared by 0.1 eV, and their lifetimes, which would smooth peaks and dips, are left out.", "A reflectance is a flat surface's at normal incidence, and the colour is that of its mirror reflection in daylight. They and ε are means over polarisations. The film is free-standing and has that mean ε, and the sunlight is AM1.5G. The sphere is far smaller than the wavelength, and a value for a range is a mean over photon energy. The dip is the lowest clear local minimum from 390 to 750 nm, and its place is only rough.", "r²SCAN puts the filled d bands of Cu too high, so any transitions from them begin too low, in a true metal by some tenths of an eV.", "The lowest plasmon is taken as the first energy at which ε₁ rises through zero with an ε₂ under 2, or under 5 if that zero is sharp. The strongest peak of energy loss can lie far higher. Over 8 eV ε₁ often grazes zero, so the plasmon can be many eV wide, and another zero could have counted. Its energy hasn't been tested against measurement."], "caution": "The crystal's structure or ground state is in some doubt; see the notes after the results.", "values": {"unscreened_plasma_energy_of_free_electrons_eV": 2.88, "lowest_plasmon_eV": 12.31, "interband_onset_eV": null, "reflectance_percent": {"450 nm": 46, "550 nm": 45, "633 nm": 49, "650 nm": 50}, "permittivity_at_633_nm": {"ε1": 0.9, "ε2": 16}, "dip_in_reflectance": {"wavelength_nm": 410, "reflectance_percent": 43}, "interband_ε2": {"0.5 eV": 38, "0.75 eV": 46, "1 eV": 18, "1.25 eV": 21, "1.5 eV": 20, "2 eV": 15, "3 eV": 12, "5 eV": 5.1}, "colour_CIELAB": {"L*": 74, "a*": 1, "b*": 0, "C*": 1}, "sunlight_absorbed_by_an_opaque_piece_percent": 48, "daylight_through_a_10_nm_film_percent": 30, "absorption_of_a_small_sphere_in_water_um2_per_um3": {"400 to 700 nm": 17, "700 to 1350 nm": 6.5}, "mean_interband_ε2_from_800_to_2500_nm": 31}, "structure": {"cell": {"a": 7.28}, "sites": [["Y", "8c", 0.25, 0.25, 0.25], ["Cu", "4a", 0, 0, 0], ["In", "4b", 0.5, 0.5, 0.5]], "relaxed_in": "r²SCAN", "starting_structure": "a calculated one from the Alexandria database"}, "ground_state": {"method": "r²SCAN", "program": "dft", "energy_above_hull_meV_per_atom": 78, "magnetic_order": "none"}, "notes_on_the_results": {"notes": ["The mean ε₁ first rises through zero at 0.40 eV, but with an ε₂ of 33 that is too damped to count as a plasmon. The lowest zero that is sharp, or has little loss, is the plasmon at 12.31 eV.", "Up to 8 eV, the mean ε₂ of the transitions between bands has local peaks of 64 at 0.6 eV and 6.0 at 6.0 eV. It is already over 1 at 0.3 eV, the lowest energy that is looked at, so no onset is given. A clear window, in which it stays under 1 just above the plasmon, is looked for only where the plasmon lies under 5 eV.", "The absorption of a small sphere of it in water has no strong, clear peak between 0.5 and 5 eV, but rises to 105 μm² per μm³ by 5 eV. The sphere's plasmon needs ε₁ near −3.5 and a small ε₂.", "The remaining notes are on the crystal's structure and ground state.", "Another structure of this formula, one from Alexandria in space group P4/mmm, lies 33 meV per atom below the crystal."]}, "run_times": {"this_property": ["r²SCAN single point with independent-particle optics (4 atoms, 9×9×9 k-mesh, 66 bands, k·p interpolation between the k-points): 14 s on 4 vCPUs (AMD EPYC)."]}}